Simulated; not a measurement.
{"formula": "Cd5ZnO6", "space_group": "C2/m", "property": "band gap under pressure", "method": {"name": "r²SCAN, from cells of slightly less and more volume with the shape and atoms relaxed, at 0 K", "program": "dft", "known_error": "In our tests of r²SCAN on nine mostly stiff crystals without moments, the gap's dE/d ln V was on average 1.0 eV from the measured one and its dE/dP 7 meV per GPa, though a soft crystal's error per GPa can be many times that."}, "notes": ["The remaining notes are on the crystal's structure and ground state.", "The gap of an oxide of Zn, Cd, In or tetravalent Sn in r²SCAN is often half the real one."], "structure": {"cell": {"a": 5.679, "b": 9.861, "c": 5.672, "beta": 109.41}, "sites": [["Cd", "2a", 0, 0, 0], ["Cd", "4g", 0, 0.334, 0], ["Cd", "4h", 0, 0.1668, 0.5], ["Zn", "2d", 0, 0.5, 0.5], ["O", "4i", 0.2675, 0, 0.7306], ["O", "8j", 0.2413, 0.3411, 0.7446]], "relaxed_in": "r²SCAN", "starting_structure": "a calculated one from the Alexandria database"}, "values": {"gap_slope_with_pressure_meV_per_GPa": 16.0, "gap_slope_with_log_volume_eV": -2.43, "least_direct_gap_slope_with_log_volume_eV": -2.35, "hydrostatic_bulk_modulus_GPa": 152}, "ground_state": {"method": "r²SCAN", "program": "dft", "energy_above_hull_meV_per_atom": 43, "band_gap_eV": 0.2, "magnetic_order": "none"}, "notes_on_the_results": {"notes": ["With 1% less and more volume (steps of 0.01 in ln V), and the shape and atoms relaxed, the pressure changes by +1.56 and −1.49 GPa, which is a bulk modulus of 152 GPa. Each 1% of volume changes a by 0.31%, b by 0.36% and c by 0.32%, and the angles too.", "The r²SCAN gap changes by +24 meV when squeezed and by −24 meV when stretched, so dE/d ln V is −2.43 eV and dE/dP is 16.0 meV per GPa.", "The least direct gap changes by +24 meV when squeezed and by −23 meV when stretched, so its dE/d ln V is −2.35 eV and its dE/dP is 15.4 meV per GPa."]}, "run_times": {"this_property": ["r²SCAN relaxation in a fixed cell, 7 runs (12 atoms, 294 k-points): from 9 s (2 steps) to 15 s (3 steps) on 16 vCPUs (AMD EPYC), summing to 86 s.", "r²SCAN single point with band energies, 3 runs (12 atoms, 180 k-points): from 10 s (bands at 223 k-points) to 12 s (bands at 273 k-points) on 16 vCPUs (AMD EPYC), summing to 33 s.", "Together these used 32 vCPU-minutes."]}}